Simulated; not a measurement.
{"formula": "Ba2PdAu2", "space_group": "C2/m", "property": "plasma frequency and Fermi velocity", "method": {"name": "r²SCAN", "program": "The DFT code and BoltzTraP2 26.3.1", "known_error": "In our tests on 28 metals, its plasma frequencies missed the measured ones by 13% in the median and were mostly too high, most of all in the magnets Fe and FeSn, at 1.7 and 2.6 times the measured."}, "notes": ["BoltzTraP2 interpolated the bands from 1690 irreducible k-points. The sums over the Fermi surface are at 300 K, without spin–orbit coupling. The plasma frequency is Drude's, unscreened. All electrons are taken to have one mean free path λ, which isn't calculated. Correlations that make electrons heavier are left out."], "structure": {"cell": {"a": 11.91, "b": 4.566, "c": 12.419, "beta": 117.43}, "sites": [["Ba", "4i", 0.0856, 0, 0.3884], ["Ba", "4i", 0.3059, 0, 0.8648], ["Pd", "4i", 0.4231, 0, 0.1911], ["Au", "4i", 0.0419, 0, 0.9121], ["Au", "4i", 0.3697, 0, 0.3846]], "relaxed_in": "r²SCAN", "starting_structure": "a calculated one from the Alexandria database"}, "values": {"plasma_frequency_eV": 2.85, "rms_fermi_velocity_1e5_m_per_s": 4.44, "resistivity_times_mean_free_path_1e-16_ohm_m2": 29.3, "lowest_plasma_frequency_eV": 2.38, "highest_plasma_frequency_eV": 3.51, "resistivity_times_mean_free_path_along_best_axis_1e-16_ohm_m2": 19.9, "resistivity_times_mean_free_path_along_worst_axis_1e-16_ohm_m2": 42.6}, "ground_state": {"method": "r²SCAN", "program": "dft", "energy_above_hull_meV_per_atom": 10, "magnetic_order": "none"}, "notes_on_the_results": {"notes": ["The plasma frequency is 3.51 eV along c, 2.52 along b and 2.38 normal to the bc plane, with a root mean square of 2.85. On their own k-mesh, these sums have 0.47 states per eV and atom at the Fermi level.", "The resistivity times λ is 19.9 × 10⁻¹⁶ Ω m² at 4° from c, 34.7 along b and 42.6 at 4° from the normal to the bc plane, with a harmonic mean of 29.3."]}, "run_times": {"this_property": ["r²SCAN single point with band energies, 8 runs (10 atoms, 196 k-points): from 13 s (bands at 82 k-points) to 37 s (bands at 320 k-points) on 16 vCPUs (AMD EPYC), summing to 3.8 min.", "BoltzTraP2, band interpolation and Boltzmann transport, 4 runs (10 atoms, 5 bands): from 3 s (614 irreducible k-points) to 12 s (1,690 irreducible k-points) on 4 vCPUs, summing to 25 s.", "Together these used 62 vCPU-minutes."]}}